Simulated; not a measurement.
{"series": "exchange with a surface group, as the crystal changes (reaction: Si₃H₈(g) + H* → SiH₃* + Si₂H₆(g); face: (111); cover of the other sites: H)", "what_changes": "the crystal", "about": "These values are gathered from the members' own records, and the series may have further members that aren't given here. A pair of members is compared in the methods that have both. The methods disagree on it if two put it in opposite orders, each by more than any stated margin, and it's otherwise too close to tell if one is within that margin. Signs are counted likewise. A percentage is null where the mean size is within the margin. Agreement between methods doesn't show that they're right.", "quantities": [{"quantity": "the barrier from the lowest earlier minimum on the surface to the saddle, in eV", "methods_and_checks": ["Plane-wave PAW DFT on slabs in the DFT code, with no zero-point terms. A learned potential proposed the structures, r²SCAN+rVV10 converged them, and any other method is a single point on those. This sort of step hasn't been checked against measurements. Where 17 of our saddles' energies from the gas were set against experiments, mostly for small molecules on silicon and metals, r²SCAN+rVV10 was off by 0.38 eV on average (70% of their mean size), and too low in 16. On the same structures the error was 0.30 eV (55%) in rev-vdW-DF2, 0.28 eV (51%) in RPBE. RPBE has no dispersion term, so can put a state that dispersion binds, as it does a large adsorbed molecule, far too high. The methods' agreement is therefore also counted without it. A value “on a cluster” is a hybrid's on the slab, corrected to the named method on a cluster that is cut from it, and so isn't independent of that hybrid's."], "members": [{"member": "Ge, at a surface Ge atom", "r²SCAN+rVV10": 2.08, "CCSD(T) on a cluster": 2.41, "HSE06-D3(BJ)": 2.1, "rev-vdW-DF2": 1.93, "RPBE": 2.16, "ωB97M-V": 2.45}, {"member": "Si, at a surface Si atom", "note": "Its own record lists a doubt.", "r²SCAN+rVV10": 1.82, "CCSD(T) on a cluster": 1.9, "HSE06-D3(BJ)": 1.75, "rev-vdW-DF2": 1.69, "RPBE": 1.86, "ωB97M-V": 1.78}], "agreement": {"margin": 0.03, "all methods but CCSD(T) on a cluster and RPBE": {"on_each_member's_sign": {"agree": 2, "disagree": 0}, "on_each_pair's_order": {"agree": 1, "disagree": 0}}, "all methods": {"on_each_member's_sign": {"agree": 2, "disagree": 0}, "on_each_pair's_order": {"agree": 1, "disagree": 0}}, "HSE06-D3(BJ) against r²SCAN+rVV10": {"on_each_member's_sign": {"agree": 2, "disagree": 0}, "on_each_pair's_order": {"agree": 1, "disagree": 0}, "mean_difference": -0.025, "mean_absolute_difference_as_percent_of_the_mean_size": 2.3, "mean_absolute_difference_in_changes_between_members_as_percent_of_their_mean_size": 34.6}, "rev-vdW-DF2 against r²SCAN+rVV10": {"on_each_member's_sign": {"agree": 2, "disagree": 0}, "on_each_pair's_order": {"agree": 1, "disagree": 0}, "mean_difference": -0.14, "mean_absolute_difference_as_percent_of_the_mean_size": 7.2, "mean_absolute_difference_in_changes_between_members_as_percent_of_their_mean_size": 7.7}, "ωB97M-V against r²SCAN+rVV10": {"on_each_member's_sign": {"agree": 2, "disagree": 0}, "on_each_pair's_order": {"agree": 1, "disagree": 0}, "mean_difference": 0.165, "mean_absolute_difference_as_percent_of_the_mean_size": 10.5, "mean_absolute_difference_in_changes_between_members_as_percent_of_their_mean_size": 157.7}, "CCSD(T) on a cluster against r²SCAN+rVV10": {"on_each_member's_sign": {"agree": 2, "disagree": 0}, "on_each_pair's_order": {"agree": 1, "disagree": 0}, "mean_difference": 0.205, "mean_absolute_difference_as_percent_of_the_mean_size": 10.5, "mean_absolute_difference_in_changes_between_members_as_percent_of_their_mean_size": 96.2}, "RPBE against r²SCAN+rVV10": {"on_each_member's_sign": {"agree": 2, "disagree": 0}, "on_each_pair's_order": {"agree": 1, "disagree": 0}, "mean_difference": 0.06, "mean_absolute_difference_as_percent_of_the_mean_size": 3.1, "mean_absolute_difference_in_changes_between_members_as_percent_of_their_mean_size": 15.4}}}, {"quantity": "the largest rise on the whole way from the reactants to the products, any desorption included, in eV", "methods_and_checks": ["Plane-wave PAW DFT on slabs in the DFT code, with no zero-point terms. A learned potential proposed the structures, r²SCAN+rVV10 converged them, and any other method is a single point on those. This sort of step hasn't been checked against measurements. Where 17 of our saddles' energies from the gas were set against experiments, mostly for small molecules on silicon and metals, r²SCAN+rVV10 was off by 0.38 eV on average (70% of their mean size), and too low in 16. On the same structures the error was 0.30 eV (55%) in rev-vdW-DF2, 0.28 eV (51%) in RPBE. RPBE has no dispersion term, so can put a state that dispersion binds, as it does a large adsorbed molecule, far too high. The methods' agreement is therefore also counted without it. A value “on a cluster” is a hybrid's on the slab, corrected to the named method on a cluster that is cut from it, and so isn't independent of that hybrid's."], "members": [{"member": "Ge, at a surface Ge atom", "r²SCAN+rVV10": 2.08, "CCSD(T) on a cluster": 2.41, "HSE06-D3(BJ)": 2.1, "rev-vdW-DF2": 1.93, "RPBE": 2.42, "ωB97M-V": 2.45}, {"member": "Si, at a surface Si atom", "note": "Its own record lists a doubt.", "r²SCAN+rVV10": 1.82, "CCSD(T) on a cluster": 1.9, "HSE06-D3(BJ)": 1.75, "rev-vdW-DF2": 1.69, "RPBE": 2.06, "ωB97M-V": 1.78}], "agreement": {"margin": 0.03, "all methods but CCSD(T) on a cluster and RPBE": {"on_each_member's_sign": {"agree": 2, "disagree": 0}, "on_each_pair's_order": {"agree": 1, "disagree": 0}}, "all methods": {"on_each_member's_sign": {"agree": 2, "disagree": 0}, "on_each_pair's_order": {"agree": 1, "disagree": 0}}, "HSE06-D3(BJ) against r²SCAN+rVV10": {"on_each_member's_sign": {"agree": 2, "disagree": 0}, "on_each_pair's_order": {"agree": 1, "disagree": 0}, "mean_difference": -0.025, "mean_absolute_difference_as_percent_of_the_mean_size": 2.3, "mean_absolute_difference_in_changes_between_members_as_percent_of_their_mean_size": 34.6}, "rev-vdW-DF2 against r²SCAN+rVV10": {"on_each_member's_sign": {"agree": 2, "disagree": 0}, "on_each_pair's_order": {"agree": 1, "disagree": 0}, "mean_difference": -0.14, "mean_absolute_difference_as_percent_of_the_mean_size": 7.2, "mean_absolute_difference_in_changes_between_members_as_percent_of_their_mean_size": 7.7}, "ωB97M-V against r²SCAN+rVV10": {"on_each_member's_sign": {"agree": 2, "disagree": 0}, "on_each_pair's_order": {"agree": 1, "disagree": 0}, "mean_difference": 0.165, "mean_absolute_difference_as_percent_of_the_mean_size": 10.5, "mean_absolute_difference_in_changes_between_members_as_percent_of_their_mean_size": 157.7}, "CCSD(T) on a cluster against r²SCAN+rVV10": {"on_each_member's_sign": {"agree": 2, "disagree": 0}, "on_each_pair's_order": {"agree": 1, "disagree": 0}, "mean_difference": 0.205, "mean_absolute_difference_as_percent_of_the_mean_size": 10.5, "mean_absolute_difference_in_changes_between_members_as_percent_of_their_mean_size": 96.2}, "RPBE against r²SCAN+rVV10": {"on_each_member's_sign": {"agree": 2, "disagree": 0}, "on_each_pair's_order": {"agree": 1, "disagree": 0}, "mean_difference": 0.29, "mean_absolute_difference_as_percent_of_the_mean_size": 14.9, "mean_absolute_difference_in_changes_between_members_as_percent_of_their_mean_size": 38.5}}}, {"quantity": "the saddle's energy from the gas, in eV", "methods_and_checks": ["Plane-wave PAW DFT on slabs in the DFT code, with no zero-point terms. A learned potential proposed the structures, r²SCAN+rVV10 converged them, and any other method is a single point on those. This sort of step hasn't been checked against measurements. Where 17 of our saddles' energies from the gas were set against experiments, mostly for small molecules on silicon and metals, r²SCAN+rVV10 was off by 0.38 eV on average (70% of their mean size), and too low in 16. On the same structures the error was 0.30 eV (55%) in rev-vdW-DF2, 0.28 eV (51%) in RPBE. RPBE has no dispersion term, so can put a state that dispersion binds, as it does a large adsorbed molecule, far too high. The methods' agreement is therefore also counted without it. A value “on a cluster” is a hybrid's on the slab, corrected to the named method on a cluster that is cut from it, and so isn't independent of that hybrid's."], "members": [{"member": "Ge, at a surface Ge atom", "r²SCAN+rVV10": 1.79, "CCSD(T) on a cluster": 2.01, "HSE06-D3(BJ)": 1.59, "rev-vdW-DF2": 1.62, "RPBE": 2.42, "ωB97M-V": 2.04}, {"member": "Si, at a surface Si atom", "note": "Its own record lists a doubt.", "r²SCAN+rVV10": 1.55, "CCSD(T) on a cluster": 1.51, "HSE06-D3(BJ)": 1.28, "rev-vdW-DF2": 1.36, "RPBE": 2.06, "ωB97M-V": 1.38}], "agreement": {"margin": 0.03, "all methods but CCSD(T) on a cluster and RPBE": {"on_each_member's_sign": {"agree": 2, "disagree": 0}, "on_each_pair's_order": {"agree": 1, "disagree": 0}}, "all methods": {"on_each_member's_sign": {"agree": 2, "disagree": 0}, "on_each_pair's_order": {"agree": 1, "disagree": 0}}, "HSE06-D3(BJ) against r²SCAN+rVV10": {"on_each_member's_sign": {"agree": 2, "disagree": 0}, "on_each_pair's_order": {"agree": 1, "disagree": 0}, "mean_difference": -0.235, "mean_absolute_difference_as_percent_of_the_mean_size": 14.1, "mean_absolute_difference_in_changes_between_members_as_percent_of_their_mean_size": 29.2}, "rev-vdW-DF2 against r²SCAN+rVV10": {"on_each_member's_sign": {"agree": 2, "disagree": 0}, "on_each_pair's_order": {"agree": 1, "disagree": 0}, "mean_difference": -0.18, "mean_absolute_difference_as_percent_of_the_mean_size": 10.8, "mean_absolute_difference_in_changes_between_members_as_percent_of_their_mean_size": 8.3}, "ωB97M-V against r²SCAN+rVV10": {"on_each_member's_sign": {"agree": 2, "disagree": 0}, "on_each_pair's_order": {"agree": 1, "disagree": 0}, "mean_difference": 0.04, "mean_absolute_difference_as_percent_of_the_mean_size": 12.6, "mean_absolute_difference_in_changes_between_members_as_percent_of_their_mean_size": 175.0}, "CCSD(T) on a cluster against r²SCAN+rVV10": {"on_each_member's_sign": {"agree": 2, "disagree": 0}, "on_each_pair's_order": {"agree": 1, "disagree": 0}, "mean_difference": 0.09, "mean_absolute_difference_as_percent_of_the_mean_size": 7.8, "mean_absolute_difference_in_changes_between_members_as_percent_of_their_mean_size": 108.3}, "RPBE against r²SCAN+rVV10": {"on_each_member's_sign": {"agree": 2, "disagree": 0}, "on_each_pair's_order": {"agree": 1, "disagree": 0}, "mean_difference": 0.57, "mean_absolute_difference_as_percent_of_the_mean_size": 34.1, "mean_absolute_difference_in_changes_between_members_as_percent_of_their_mean_size": 50.0}}}, {"quantity": "the adsorption energy, in eV", "methods_and_checks": ["Plane-wave PAW DFT on slabs in the DFT code, with no zero-point terms. A learned potential proposed the structures, r²SCAN+rVV10 converged them, and any other method is a single point on those. This sort of step hasn't been checked against measurements. Where 17 of our saddles' energies from the gas were set against experiments, mostly for small molecules on silicon and metals, r²SCAN+rVV10 was off by 0.38 eV on average (70% of their mean size), and too low in 16. On the same structures the error was 0.30 eV (55%) in rev-vdW-DF2, 0.28 eV (51%) in RPBE. RPBE has no dispersion term, so can put a state that dispersion binds, as it does a large adsorbed molecule, far too high. The methods' agreement is therefore also counted without it. A value “on a cluster” is a hybrid's on the slab, corrected to the named method on a cluster that is cut from it, and so isn't independent of that hybrid's."], "members": [{"member": "Ge, at a surface Ge atom", "r²SCAN+rVV10": -0.29, "CCSD(T) on a cluster": -0.4, "HSE06-D3(BJ)": -0.5, "rev-vdW-DF2": -0.31, "RPBE": 0.26, "ωB97M-V": -0.4}, {"member": "Si, at a surface Si atom", "note": "Its own record lists a doubt.", "r²SCAN+rVV10": -0.28, "CCSD(T) on a cluster": -0.39, "HSE06-D3(BJ)": -0.48, "rev-vdW-DF2": -0.34, "RPBE": 0.2, "ωB97M-V": -0.39}], "agreement": {"margin": 0.03, "all methods but CCSD(T) on a cluster and RPBE": {"on_each_member's_sign": {"agree": 2, "disagree": 0}, "on_each_pair's_order": {"agree": 0, "disagree": 0, "too_close_to_tell": 1}}, "all methods": {"on_each_member's_sign": {"agree": 0, "disagree": 2}, "on_each_pair's_order": {"agree": 0, "disagree": 0, "too_close_to_tell": 1}}, "HSE06-D3(BJ) against r²SCAN+rVV10": {"on_each_member's_sign": {"agree": 2, "disagree": 0}, "on_each_pair's_order": {"agree": 0, "disagree": 0, "too_close_to_tell": 1}, "mean_difference": -0.205, "mean_absolute_difference_as_percent_of_the_mean_size": 71.9, "mean_absolute_difference_in_changes_between_members_as_percent_of_their_mean_size": null}, "rev-vdW-DF2 against r²SCAN+rVV10": {"on_each_member's_sign": {"agree": 2, "disagree": 0}, "on_each_pair's_order": {"agree": 0, "disagree": 0, "too_close_to_tell": 1}, "mean_difference": -0.04, "mean_absolute_difference_as_percent_of_the_mean_size": 14.0, "mean_absolute_difference_in_changes_between_members_as_percent_of_their_mean_size": null}, "ωB97M-V against r²SCAN+rVV10": {"on_each_member's_sign": {"agree": 2, "disagree": 0}, "on_each_pair's_order": {"agree": 0, "disagree": 0, "too_close_to_tell": 1}, "mean_difference": -0.11, "mean_absolute_difference_as_percent_of_the_mean_size": 38.6, "mean_absolute_difference_in_changes_between_members_as_percent_of_their_mean_size": null}, "CCSD(T) on a cluster against r²SCAN+rVV10": {"on_each_member's_sign": {"agree": 2, "disagree": 0}, "on_each_pair's_order": {"agree": 0, "disagree": 0, "too_close_to_tell": 1}, "mean_difference": -0.11, "mean_absolute_difference_as_percent_of_the_mean_size": 38.6, "mean_absolute_difference_in_changes_between_members_as_percent_of_their_mean_size": null}, "RPBE against r²SCAN+rVV10": {"on_each_member's_sign": {"agree": 0, "disagree": 2}, "on_each_pair's_order": {"agree": 0, "disagree": 0, "too_close_to_tell": 1}, "mean_difference": 0.515, "mean_absolute_difference_as_percent_of_the_mean_size": 180.7, "mean_absolute_difference_in_changes_between_members_as_percent_of_their_mean_size": null}}}, {"quantity": "the reaction energy, in eV", "methods_and_checks": ["Plane-wave PAW DFT on slabs in the DFT code, with no zero-point terms. A learned potential proposed the structures, r²SCAN+rVV10 converged them, and any other method is a single point on those. This sort of step hasn't been checked against measurements. Where 17 of our saddles' energies from the gas were set against experiments, mostly for small molecules on silicon and metals, r²SCAN+rVV10 was off by 0.38 eV on average (70% of their mean size), and too low in 16. On the same structures the error was 0.30 eV (55%) in rev-vdW-DF2, 0.28 eV (51%) in RPBE. RPBE has no dispersion term, so can put a state that dispersion binds, as it does a large adsorbed molecule, far too high. The methods' agreement is therefore also counted without it. A value “on a cluster” is a hybrid's on the slab, corrected to the named method on a cluster that is cut from it, and so isn't independent of that hybrid's."], "members": [{"member": "Ge, at a surface Ge atom", "r²SCAN+rVV10": -0.34, "CCSD(T) on a cluster": -0.41, "HSE06-D3(BJ)": -0.43, "rev-vdW-DF2": -0.37, "RPBE": -0.15, "ωB97M-V": -0.4}, {"member": "Si, at a surface Si atom", "note": "Its own record lists a doubt.", "r²SCAN+rVV10": -0.24, "CCSD(T) on a cluster": -0.3, "HSE06-D3(BJ)": -0.35, "rev-vdW-DF2": -0.27, "RPBE": -0.03, "ωB97M-V": -0.3}], "agreement": {"margin": 0.03, "all methods but CCSD(T) on a cluster and RPBE": {"on_each_member's_sign": {"agree": 2, "disagree": 0}, "on_each_pair's_order": {"agree": 1, "disagree": 0}}, "all methods": {"on_each_member's_sign": {"agree": 1, "disagree": 0, "too_close_to_tell": 1}, "on_each_pair's_order": {"agree": 1, "disagree": 0}}, "HSE06-D3(BJ) against r²SCAN+rVV10": {"on_each_member's_sign": {"agree": 2, "disagree": 0}, "on_each_pair's_order": {"agree": 1, "disagree": 0}, "mean_difference": -0.1, "mean_absolute_difference_as_percent_of_the_mean_size": 34.5, "mean_absolute_difference_in_changes_between_members_as_percent_of_their_mean_size": 20.0}, "rev-vdW-DF2 against r²SCAN+rVV10": {"on_each_member's_sign": {"agree": 2, "disagree": 0}, "on_each_pair's_order": {"agree": 1, "disagree": 0}, "mean_difference": -0.03, "mean_absolute_difference_as_percent_of_the_mean_size": 10.3, "mean_absolute_difference_in_changes_between_members_as_percent_of_their_mean_size": 0.0}, "ωB97M-V against r²SCAN+rVV10": {"on_each_member's_sign": {"agree": 2, "disagree": 0}, "on_each_pair's_order": {"agree": 1, "disagree": 0}, "mean_difference": -0.06, "mean_absolute_difference_as_percent_of_the_mean_size": 20.7, "mean_absolute_difference_in_changes_between_members_as_percent_of_their_mean_size": 0.0}, "CCSD(T) on a cluster against r²SCAN+rVV10": {"on_each_member's_sign": {"agree": 2, "disagree": 0}, "on_each_pair's_order": {"agree": 1, "disagree": 0}, "mean_difference": -0.065, "mean_absolute_difference_as_percent_of_the_mean_size": 22.4, "mean_absolute_difference_in_changes_between_members_as_percent_of_their_mean_size": 10.0}, "RPBE against r²SCAN+rVV10": {"on_each_member's_sign": {"agree": 1, "disagree": 0, "too_close_to_tell": 1}, "on_each_pair's_order": {"agree": 1, "disagree": 0}, "mean_difference": 0.2, "mean_absolute_difference_as_percent_of_the_mean_size": 69.0, "mean_absolute_difference_in_changes_between_members_as_percent_of_their_mean_size": 20.0}}}]}